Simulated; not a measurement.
{"formula": "InAl4Sb5", "space_group": "Imm2", "property": "point defect", "of": {"defect": "Sb vacancy", "site": ["Sb", "2b", 0, 0.5, 0.2244]}, "method": {"name": "HSE06 supercell at one k-point, with the atoms held where r²SCAN+rVV10 left them after a search in PBEsol, and corrected for its size", "program": "VASP 6.6.1, with our DFT code for the band gap and the permittivities, and pydefect 0.10.1 for the correction", "known_error": "Seven anion vacancies' levels were 0.5 eV from measured ones on average."}, "notes": ["The remaining notes are on the crystal's structure and ground state.", "The gap in r²SCAN+rVV10 is typically 20 to 30% too narrow, by our tests.", "With spin–orbit coupling a gap in r²SCAN+rVV10 is usually too narrow, so it needn't be nearer the real one than the gap without."], "caution": "Some of these results are doubtful; see the notes after them.", "values": {"host_band_gap_eV": 1.6, "stable_charges": [1, -1, -3], "further_charges_may_be_stable": true, "transition_levels": [{"charges": "+1/-1", "above_valence_band_eV": 0.73, "below_conduction_band_eV": 0.87}, {"charges": "-1/-3", "above_valence_band_eV": 1.41, "below_conduction_band_eV": 0.19}]}, "structure": {"cell": {"a": 4.401, "b": 22.021, "c": 6.23}, "sites": [["In", "2a", 0, 0, 0], ["Al", "4d", 0, 0.2021, 0.0005], ["Al", "4d", 0, 0.3975, 0.9989], ["Sb", "2b", 0, 0.5, 0.2244], ["Sb", "4d", 0, 0.1053, 0.2564], ["Sb", "4d", 0, 0.3, 0.2548]], "relaxed_in": "r²SCAN+rVV10", "starting_structure": "a calculated one, made by putting other elements into a structure from the Materials Project or the Crystallography Open Database and relaxing it with the learned potential PET-OMat"}, "ground_state": {"method": "r²SCAN+rVV10", "program": "our DFT code", "energy_above_hull_meV_per_atom": 3, "magnetic_order": "none"}, "notes_on_the_results": {"notes": ["Charges from +3 to −3 were calculated, in a supercell of 50 atoms whose images lie 10.8 Å apart. There, at one mean-value k-point, away from Γ, VASP relaxed 21 defect structures with PBEsol, and then, with r²SCAN+rVV10, the best at each charge that the defect held. A relaxation stops, often at its first step in the second functional, once it is predicted to gain under 4 meV more in the first or 8 meV in the second, and that gain is counted. One that runs out of steps may have up to 50 meV left. The size correction (after Kumagai and Oba) uses a static permittivity of 12.3. Of three sites it is on the one that is lowest at a charge of +3, by 0.28 and 0.55 eV in PBEsol. Its other charges were started only there, and on another site its levels may differ.", "VASP then ran HSE06 on five of the defect's structures and on the perfect cell, with the atoms held. Those are the states that were stable in r²SCAN or might become so, and the hybrid hasn't tested any other charge. The valence-band top is the perfect cell's highest level, moved by r²SCAN's step from its k-point to the true top, and the gap of 1.6 eV is HSE06's by our DFT code. These values leave out spin–orbit coupling, which narrows the ground state's gap by 0.18 eV.", "As the Fermi level rises through the gap, the defect's charge goes from +1 to −1, then −3. (+1/−1) lies 0.73 eV above the valence-band top and 0.87 eV below the conduction-band bottom. It takes more than one electron at once (negative U), and there the charge 0 lies 0.14 eV higher. (−1/−3) lies 1.41 eV above the valence-band top and 0.19 eV below the conduction-band bottom. It takes more than one electron at once, but there the charge −2 lies 0.05 eV higher, so near that a negative U isn't shown.", "Counting from the valence-band top, the study from r²SCAN+rVV10's energies, in the same gap, has (+1/−1) at 0.56 eV; (−1/−2) at 1.28 eV; (−2/−3) at 1.29 eV.", "At a charge of +1, its 2 nearest Al (at first 2.66 Å away) move by 0.2 to 0.4 Å outwards, and its 2 nearest In (at first 2.79 Å away) move about 0.65 Å inwards. At a charge of −1, its 2 nearest Al (at first 2.66 Å away) move about 0.55 Å inwards, and its 2 nearest In (at first 2.79 Å away) move about 0.5 Å inwards. At a charge of −3, its 2 nearest Al (at first 2.66 Å away) move about 0.75 Å inwards, and its 2 nearest In (at first 2.79 Å away) move about 0.75 Å inwards.", "That near the conduction-band bottom, and at so high a charge, (−1/−3) may not lie in the gap at all, given the error of the correction for the cell's size. Not every starting structure settled in the search for a distortion that traps a hole at a charge of −1, so a lower state at a charge of 0 may have been missed."]}, "run_times": {"this_property": ["Our DFT code, r²SCAN single point, 2 runs (10 atoms): 10 s (25 k-points) and 25 s (120 k-points) on 4 vCPUs (Intel Xeon).", "Our DFT code, r²SCAN single point with band energies, 5 runs (10 atoms): from 6 s (25 k-points, bands at 7 k-points) to 62 s (25 k-points, bands at 63 k-points) on 4 vCPUs, summing to 1.8 min.", "Our DFT code, HSE06 single point with band energies (10 atoms, 64 k-points, bands at 3 k-points): 3.0 min on 16 vCPUs (AMD EPYC).", "Our DFT code, r²SCAN DFPT Γ-point phonons, permittivity and Born charges with their ground state (10 atoms, 80 k-points, 280-point k-mesh for the density and further k-points of its own for the field's response): 2.2 min on 16 vCPUs (AMD EPYC).", "pydefect, finite-size charge corrections, 28 runs: 2 to 3 s each on 4 vCPUs, summing to 62 s.", "Its runs, timed or not, include those on the perfect crystal, and the semilocal search for the defect's structures."]}}